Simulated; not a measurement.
{"formula": "Ba2CaTeO6", "space_group": "Fm-3m", "property": "point defect", "of": {"defect": "F on O's site"}, "method": {"name": "r²SCAN supercell at one k-point, searched from several starting structures in PBEsol, relaxed in VASP, given its energies by single points in our DFT code, corrected for its size, and set against HSE06's band edges", "program": "VASP 6.6.1 for the supercells' structures, with our DFT code for their energies, our DFT code for the band edges and the permittivity, and pydefect 0.10.1 for the correction", "known_error": "Twenty donors' levels were 0.15 eV from measured ones on average, but the seven deeper than 0.1 eV were 0.4 off and the worst 1.4; formation energies were 0.5 eV off for Schottky and Frenkel pairs, nearly all in halides, and a like calculation of neutral oxygen vacancies was 0.8 eV off. All those tests but the oxygen vacancies' had VASP's energies for the supercells, and not our DFT code's. The cells weren't relaxed again in our DFT code, which would usually change the energies only slightly. A capture's relaxation and emission peak are more sensitive to that."}, "notes": ["Charges from +1 to −1 were calculated, in a supercell of 60 atoms whose images lie 10.3 Å apart. There, at one mean-value k-point, away from Γ, VASP relaxed nine defect structures with PBEsol, and then, with r²SCAN, the best at each charge that the defect held. A relaxation stops, often at its first step in the second functional, once it is predicted to gain under 4 meV more in the first or 8 meV in the second, and that gain is counted. One that runs out of steps may have up to 50 meV left. The size correction (after Kumagai and Oba) uses a static permittivity of 17.1.", "The remaining notes are on the crystal's structure and ground state.", "The gap in r²SCAN is typically 20 to 30% too narrow, by our tests."], "caution": "Some of these results are doubtful; see the notes after them.", "structure": {"cell": {"a": 8.409}, "sites": [["Ba", "8c", 0.25, 0.25, 0.25], ["Ca", "4a", 0, 0, 0], ["Te", "4b", 0.5, 0.5, 0.5], ["O", "24e", 0.2705, 0, 0]], "relaxed_in": "r²SCAN", "starting_structure": "a calculated one from the Materials Project"}, "values": {"host_band_gap_eV": 5.22, "stable_charges": [1, -1], "transition_levels": [{"charges": "+1/-1", "above_valence_band_eV": 3.65, "below_conduction_band_eV": 1.58}], "formation_energy_with_fermi_level_at_valence_band_top_eV": {"+1": -1.68, "0": 2.11, "-1": 5.61}, "formation_energy_with_fermi_level_in_mid_gap_eV": 0.93, "growth_for_these_energies": {"favours_the_defect": "most", "chemical_potentials_from_elements_at_0_K_eV": {"F": -3.72, "O": -1.8}, "in_equilibrium_with": ["elemental Te", "solid BaF₂ from the Materials Project", "solid CaF₂ from the Materials Project"]}, "capture_of_a_carrier": {"charge_before": -1, "captures": "hole", "zero_phonon_line_eV": 3.5, "relaxation_energy_eV": 1.45, "mean_phonon_energy_meV": 57, "huang_rhys_factor": null, "classical_barrier_to_nonradiative_capture_eV": null, "emission_peak_if_radiative_eV": 2.05, "emission_width_at_300_K_eV": 0.76}}, "ground_state": {"method": "r²SCAN", "program": "our DFT code", "energy_above_hull_meV_per_atom": 0, "magnetic_order": "none"}, "notes_on_the_results": {"notes": ["Aligned by the mean electrostatic potential, HSE06's valence-band top lies 0.81 eV below r²SCAN's, and its conduction-band bottom 0.29 eV above r²SCAN's, whose gap is 4.13 eV with the supercell's settings. These values leave out spin–orbit coupling, which hardly changes the ground state's gap. Unless it is said below, a deep level stays put while those edges move, so its depth changes by that edge's shift.", "The formation energies and levels are from single points in our DFT code with r²SCAN, at the same k-point, on the structures that VASP relaxed: the perfect cell's and the defect's at charges of +1, 0 and −1. The elements' energies are our DFT code's too, as the chemical potentials are. The structures, the spins, the orbitals that decide which states count and the relaxation that follows a capture are VASP's. So are r²SCAN's own gap and band edges above, and the energy by which the perfect crystal traps a carrier, which therefore compares only roughly with the energies here.", "The level (+1/−1) takes more than one electron at once (negative U), and there the charge 0 lies 0.15 eV higher.", "At a charge of +1, it has 1 Te at 2.11 Å, 1 Ca at 2.28 Å and 4 Ba at 3.05 Å, where O had 1 Te at 1.93 Å, 1 Ca at 2.27 Å and 4 Ba at 2.98 Å. At a charge of −1, it has 1 Ca at 2.11 Å and 2 Ba at 2.57 Å, where O had 1 Te at 1.93 Å and 1 Ca at 2.27 Å (of which 1 Te is now 2.59 Å away), and lies 0.9 Å off the site.", "At a charge of −1 the defect can capture a hole from the valence-band top, which frees 3.50 eV. The atoms then move, by 3.6 amu^½ Å in mass-weighted distance, and give 1.45 eV to phonons, so the emission peaks at 2.05 eV. Of that relaxation, 0.42 eV is the correction for the cell's size, mostly for the ions' polarisation beyond it. The motion and its forces are only those within the cell. By the forces that set off that motion, the phonons' mean energy is 57 meV. That makes the band 0.68 eV wide at half its height in the cold, and 0.76 eV at 300 K. The classical barrier to capture and the Huang–Rhys factor are too sensitive to the small forces that were left on the initial structure to be given. Any error in HSE06's gap passes into these energies. This capture is at the level (0/−1), 3.50 eV above the valence-band top and 1.72 eV below the conduction-band bottom. That isn't among the levels above, since the state at a charge of 0 misses being stable by 0.15 eV where it comes nearest. In that state, with one unpaired electron and 87% of the atoms' spin on one Te and four O, it has 1 Ca at 2.15 Å, 1 Te at 2.41 Å and 2 Ba at 2.75 Å, where O had 1 Te at 1.93 Å and 1 Ca at 2.27 Å, and lies 0.5 Å off the site. Stiff modes rule the phonons' mean energy, so a Huang–Rhys factor made from it would be a lower bound. The hole is taken from its band's edge, though by this method it first traps itself in this crystal, by 0.47 eV, which would lower the zero-phonon line by as much. In our tests in GaN, this method's emission peaks were 0.15 to 0.9 eV too low.", "F₂ and O₂ are taken as no richer than at 1000 K and 1 bar, and all else is at 0 K. With the Fermi level less than 1.68 eV above the valence-band top its energy is below zero, so it would form until it had pushed the Fermi level back.", "Only the nearest neighbours are listed, so longer bonds may be left out. HSE06 often makes so wide a gap too narrow, by a few tenths of an eV or, in the widest, by over 2 eV, so levels may lie further from one edge or both than is given, and one just inside the true gap may be missed. The edges' error also passes into the formation energies of charged states, and of those with a shallow or localised carrier."]}, "run_times": {"this_property": ["Our DFT code, HSE06 single point with band energies (10 atoms, 4×4×4 k-mesh, bands at 1 k-point): 30 s on 16 vCPUs (AMD EPYC).", "Our DFT code, r²SCAN single point with band energies (10 atoms, 5×5×5 k-mesh, bands at 4 k-points): 4 s on 4 vCPUs (AMD EPYC).", "Our DFT code, r²SCAN DFPT Γ-point phonons, permittivity and Born charges with their ground state (10 atoms, 4×4×4 k-mesh, further k-points of its own for the field's response): 63 s on 4 vCPUs (Intel Xeon Platinum 8488C).", "pydefect, finite-size charge corrections, 9 runs: 2 to 3 s each on 4 vCPUs, summing to 19 s.", "Our DFT code, r²SCAN single point, 4 runs (60 atoms, 1 k-point): from 19 s to 40 s (spin-polarised) on 4 vCPUs (Intel Xeon), summing to 1.8 min.", "Its runs, timed or not, include those on the perfect crystal, and any on an element, but not those behind its hull of competing phases."]}}